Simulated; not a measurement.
{"formula": "EuHg2In", "space_group": "Fm-3m", "property": "plasma frequency and Fermi velocity", "method": {"name": "r²SCAN", "program": "The DFT code and BoltzTraP2 26.3.1", "known_error": "In our tests on 28 metals, its plasma frequencies missed the measured ones by 13% in the median and were mostly too high, most of all in the magnets Fe and FeSn, at 1.7 and 2.6 times the measured."}, "notes": ["BoltzTraP2 interpolated the bands from 290 irreducible k-points. The sums over the Fermi surface are at 300 K, without spin–orbit coupling, averaged over magnetic domains. The plasma frequency is Drude's, unscreened. All electrons are taken to have one mean free path λ, which isn't calculated. Correlations that make electrons heavier are left out.", "These are the figures of the magnetic order that is given, and can change much with that order.", "The remaining notes are on the crystal's structure and ground state.", "r²SCAN puts Eu's filled 4f levels too high, which narrows the gap of a compound of divalent Eu or closes it, and its volume can be 5% too small.", "r²SCAN can choose the wrong magnetic order in a metal."], "structure": {"cell": {"a": 7.392}, "sites": [["Eu", "4a", 0, 0, 0], ["Hg", "8c", 0.25, 0.25, 0.25], ["In", "4b", 0.5, 0.5, 0.5]], "relaxed_in": "r²SCAN", "starting_structure": "a calculated one from the Materials Project"}, "values": {"plasma_frequency_eV": 5.18, "rms_fermi_velocity_1e5_m_per_s": 7.65, "resistivity_times_mean_free_path_1e-16_ohm_m2": 14.7}, "ground_state": {"method": "r²SCAN", "program": "dft", "energy_above_hull_meV_per_atom": 0, "magnetic_order": "antiferromagnetic"}, "notes_on_the_results": {"notes": ["On their own k-mesh, these sums have 0.44 states per eV and atom at the Fermi level."]}, "run_times": {"this_property": ["r²SCAN single point with band energies, 5 runs (8 atoms, 1,372 k-points, spin-polarised): from 29 s (bands at 48 k-points) to 1.8 min (bands at 320 k-points) on 16 vCPUs (Intel Xeon), summing to 4.3 min.", "BoltzTraP2, band interpolation and Boltzmann transport, 3 runs (8 atoms, 12 bands): from 15 s (48 irreducible k-points) to 21 s (290 irreducible k-points) on 4 vCPUs (AMD EPYC), summing to 52 s.", "Together these used 72 vCPU-minutes."]}}